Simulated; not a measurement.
{"formula": "SrCd2As2", "space_group": "P-3m1", "property": "Seebeck coefficient against doping and temperature", "of": {"carriers": "holes"}, "method": {"name": "Boltzmann equation at a constant relaxation time, on HSE06's bands with spin–orbit coupling, as our own script fitted them to its levels and r²SCAN's", "program": "The DFT code and BoltzTraP2 26.3.1", "known_error": "In our tests on 16 doped crystals with gaps under 1 eV in r²SCAN, it missed 66 measured coefficients by 20 μV/K in the median, and nine in ten by under 70."}, "notes": ["BoltzTraP2 interpolated the bands from 107 k-points that symmetry leaves distinct, and misses further points near the edges by about 5 meV.", "Each mass is that of one parabolic band with as many holes and the same conductivity or Seebeck coefficient.", "The values without an axis are for grains of all orientations side by side.", "While one sign of carrier conducts, the coefficient depends on how the relaxation time changes with energy, and not on its length. The second set of values has scattering in proportion to the density of states, which in doped crystals missed measurements by more, nearly always falling short, and sometimes had the wrong sign.", "Doping only moves the Fermi level in the static crystal's bands, which is crude at 10²¹ per cm³. Phonon drag and polarons are left out, and whether the crystal can be so doped or so heated isn't calculated."], "caution": "Some of these results are doubtful; see the notes after them.", "structure": {"cell": {"a": 4.454, "c": 7.401}, "sites": [["Sr", "1a", 0, 0, 0], ["Cd", "2d", "1/3", "2/3", 0.3682], ["As", "2d", "1/3", "2/3", 0.7499]], "relaxed_in": "r²SCAN+rVV10", "starting_structure": "a calculated one from the Materials Project"}, "values": {"net_doping_per_cm3": [1e+18, 1e+19, 1e+20, 1e+21], "seebeck_coefficient_microvolt_per_K": {"300 K": [366, 204, 88, 32], "600 K": [512, 321, 158, 63], "900 K": [558, 393, 213, 90]}, "seebeck_coefficient_with_scattering_by_density_of_states_microvolt_per_K": {"300 K": [243, 90, 45, 11], "600 K": [388, 205, 85, 23], "900 K": [264, 280, 125, 36]}, "seebeck_coefficient_by_axis_microvolt_per_K": {"a": {"300 K": [350, 189, 84, 33], "600 K": [500, 311, 154, 64], "900 K": [543, 387, 211, 92]}, "c": {"300 K": [428, 247, 94, 30], "600 K": [541, 345, 165, 60], "900 K": [590, 405, 218, 87]}}, "conductivity_over_relaxation_time_1e18_per_ohm_m_s": {"300 K": [0.078, 0.68, 5.8, 46], "600 K": [0.062, 0.6, 5.5, 46], "900 K": [0.057, 0.55, 5.3, 45]}, "conductivity_over_relaxation_time_by_axis_1e18_per_ohm_m_s": {"a": {"300 K": [0.092, 0.76, 5.8, 46], "600 K": [0.065, 0.63, 5.5, 45], "900 K": [0.058, 0.56, 5.2, 44]}, "c": {"300 K": [0.049, 0.51, 5.9, 48], "600 K": [0.055, 0.55, 5.7, 47], "900 K": [0.055, 0.55, 5.4, 46]}}, "undoped_seebeck_coefficient_microvolt_per_K": {"600 K": -471, "900 K": -324}, "undoped_seebeck_coefficient_with_scattering_by_density_of_states_microvolt_per_K": {"600 K": -698, "900 K": -468}, "undoped_seebeck_coefficient_by_axis_microvolt_per_K": {"a": {"600 K": -524, "900 K": -389}, "c": {"600 K": -257, "900 K": -18}}, "undoped_conductivity_over_relaxation_time_1e18_per_ohm_m_s": {"600 K": 0.00066, "900 K": 0.02}, "undoped_conductivity_over_relaxation_time_by_axis_1e18_per_ohm_m_s": {"a": {"600 K": 0.0008, "900 K": 0.025}, "c": {"600 K": 0.0004, "900 K": 0.011}}, "undoped_carriers_of_each_sign_per_cm3": {"600 K": 2100000000000000.0, "900 K": 7.7e+16}, "fermi_level_below_the_valence_band_top_eV": {"300 K": [-0.04, 0.03, 0.15, 0.46], "600 K": [-0.15, -0.03, 0.13, 0.45], "900 K": [-0.3, -0.12, 0.09, 0.44]}, "conductivity_mass_in_electron_masses": {"300 K": [0.36, 0.41, 0.49, 0.61], "600 K": [0.46, 0.47, 0.51, 0.61], "900 K": [0.5, 0.51, 0.53, 0.62]}, "seebeck_mass_in_electron_masses": {"300 K": [0.37, 0.46, 0.67, 1.1], "600 K": [0.58, 0.6, 0.71, 1.1], "900 K": [0.7, 0.71, 0.77, 1.1]}, "highest_power_factor_over_relaxation_time_1e10_W_per_m_K2_s": {"300 K": 4.7, "600 K": 18, "900 K": 37}, "doping_at_that_power_factor_per_cm3": {"300 K": 9e+20, "600 K": 1e+21, "900 K": 1e+21}, "seebeck_coefficient_at_that_power_factor_microvolt_per_K": {"300 K": 33, "600 K": 63, "900 K": 90}, "with_a_coefficient_of_at_least_100_microvolt_per_K": {"highest_power_factor_over_relaxation_time_1e10_W_per_m_K2_s": {"300 K": 4.5, "600 K": 16, "900 K": 36}, "doping_at_that_power_factor_per_cm3": {"300 K": 8e+19, "600 K": 3e+20, "900 K": 8e+20}, "seebeck_coefficient_at_that_power_factor_microvolt_per_K": {"300 K": 100, "600 K": 100, "900 K": 101}}, "gap_of_these_bands_eV": 0.84}, "ground_state": {"method": "r²SCAN+rVV10", "program": "dft", "energy_above_hull_meV_per_atom": 0, "magnetic_order": "none"}, "notes_on_the_results": {"notes": ["The bands are r²SCAN's, corrected by a fit to HSE06's own levels at 52 k-points. Near the edges the fit misses a point that is left out of it by about 2 meV, on average.", "The bands have a gap of 0.84 eV, against a gap of 0.63 eV in r²SCAN with spin–orbit coupling. HSE06 was made self-consistent on a thin k-mesh, which can widen a narrow gap by about 0.05 eV.", "Within 0.3 eV of their top, the valence bands have maxima at Γ (one valley) and at Γ (one valley, 0.08 eV lower).", "The undoped crystal's own electrons and holes change the coefficient by 10 μV/K or more up to 10¹⁸ per cm³ at 900 K, and the second set's often at heavier doping and lower temperature too. Those values hang on the gap, and on giving electrons and holes the same relaxation time.", "The undoped values hang on the gap, and the coefficient above all on the assumption that electrons and holes have the same relaxation time. At 600 and 900 K they hold only for a perfect crystal, since a real one's defects can outnumber so few carriers. At 300 K the gap is too wide for the sums to give them.", "The highest power factor is sought among the dopings of 10¹⁷ to 10²¹ per cm³ that give the coefficient the carriers' own sign, and leave the Fermi level within 0.5 eV of the gap. At 600 and 900 K it is still rising at one of those limits. At 300, 600 and 900 K its coefficient is under 100 μV/K in size, so the carriers' own conduction of heat would leave a poor thermoelectric.", "The remaining notes are on the crystal's structure and ground state.", "At its size, the gap in r²SCAN+rVV10 is typically 20 to 40% too narrow, by our tests, and can be under half the real one."]}, "run_times": {"this_property": ["r²SCAN single point, 2 runs (5 atoms): 4 s (75 k-points) and 8 s (375 k-points) on 4 vCPUs (AMD EPYC).", "r²SCAN single point with band energies, 2 runs (5 atoms, 240 k-points): 6 s (bands at 3 k-points) and 12 s (bands at 139 k-points) on 4 vCPUs (AMD EPYC).", "r²SCAN+SOC single point with band energies, 2 runs (5 atoms, 196 k-points): 10 s (bands at 44 k-points) and 12 s (bands at 64 k-points) on 16 vCPUs (AMD EPYC).", "r²SCAN+SOC single point with band energies, 4 runs (5 atoms, 196 k-points): from 14 s (bands at 7 k-points) to 23 s (bands at 16 k-points) on 4 vCPUs (AMD EPYC), summing to 69 s.", "Gaussian-process model of a hybrid's correction to the bands, 3 runs: 1 s each on 4 vCPUs (AMD EPYC), summing to 3 s.", "HSE06+SOC single point with band energies, 2 runs (5 atoms, 36 k-points, light settings): 51 s (bands at 20 k-points) and 62 s (bands at 25 k-points) on 16 vCPUs (AMD EPYC).", "BoltzTraP2, band interpolation and Boltzmann transport (5 atoms, 6 bands, 107 irreducible k-points): 16 s on 4 vCPUs (AMD EPYC).", "BoltzTraP2, band interpolation and search for valleys (5 atoms, 6 bands, 107 irreducible k-points): 16 s on 4 vCPUs (AMD EPYC).", "Together these used 45 vCPU-minutes."]}}